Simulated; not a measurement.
{"series": "The Tl–Y system: Hall coefficients", "what_changes": "the structure, and the share of Y where the formulas differ", "about": "These values are gathered from the members' own records, and the series may have further members that aren't given here. A pair of members is compared in the methods that have both. The methods disagree on it if two put it in opposite orders, each by more than any stated margin, and it's otherwise too close to tell if one is within that margin. Signs are counted likewise. A percentage is null where the mean size is within the margin. Agreement between methods doesn't show that they're right.", "quantities": [{"quantity": "the mean weak-field Hall coefficient at 295 K, for equal mean free paths, in 1e-10 m³/C", "methods_and_checks": ["Plane-wave PAW DFT, on perfect crystals at zero pressure, some of which may really be disordered, or stable only at another pressure or temperature. The main method is r²SCAN. Every method takes the main one's 0 K lattice. The transport is semiclassical, and the scattering isn't calculated: all states are assumed to have equal paths. The mean is a third of the Hall tensor's trace, and is negative for electrons. Our Hall coefficients missed their lab check, which was fixed beforehand for equal paths. In 15 nonmagnetic compounds at room temperature, two of them silicides and none an aluminide, the main method's differed from the measured ones by a median 59%, with one sign wrong, and 5 of 14 elements' signs were wrong too. For equal times the compounds' differed by 57%, with no sign wrong. With the phonons' own scattering they differed by 39%, with no sign wrong, in the 14 that gave a value. Most of the measurements are of films or were read off figures, and three doubtful ones were left out. Other studies of three of our worst misses, which we looked for only afterwards, differ from those used by up to tenfold and lie nearer to ours, so these figures may overstate our errors up to twofold."], "members": [{"member": "YTl3 (Pm-3m)", "note": "The mean Hall coefficient's sign depends on the scattering: r²SCAN's for equal paths is the opposite of that for equal times and the phonons' own scattering in r²SCAN, PBEsol and RPBE, and so may be wrong. In r²SCAN its bands' parts of the mean Hall coefficient for equal paths nearly cancel, so unequal scattering could change even its sign.", "r²SCAN": 0.486, "PBEsol": 0.476, "LAK": 0.629, "HSE06": 0.458, "r²SCAN with spin–orbit coupling": 1.07}, {"member": "Y3Tl5 (Cmcm)", "note": "In HSE06 the program warned of a possible lower state, with a gap or unpaired spins, though true metals can get that warning too. None was searched for. For a field along at least one axis, the Hall coefficient's sign depends on the scattering. In r²SCAN its bands' parts of the mean Hall coefficient for equal paths nearly cancel, so unequal scattering could change even its sign.", "r²SCAN": -2.71, "PBEsol": -1.91, "LAK": -2.95, "HSE06": -2.68, "r²SCAN with spin–orbit coupling": -1.87}, {"member": "YTl (Pm-3m)", "note": "In r²SCAN its bands' parts of the mean Hall coefficient for equal paths nearly cancel, so unequal scattering could change even its sign.", "r²SCAN": -2.17, "PBEsol": -2.92, "LAK": -1.9, "HSE06": -2.01, "r²SCAN with spin–orbit coupling": -2.09}, {"member": "Y5Tl3 (P6_3/mcm)"}]}, {"quantity": "the mean weak-field Hall coefficient at 295 K, for equal relaxation times, in 1e-10 m³/C", "methods_and_checks": ["Plane-wave PAW DFT, on perfect crystals at zero pressure, some of which may really be disordered, or stable only at another pressure or temperature. The main method is r²SCAN. Every method takes the main one's 0 K lattice. The transport is semiclassical, and the scattering isn't calculated: all states are assumed to have equal times. The mean is a third of the Hall tensor's trace, and is negative for electrons. Our Hall coefficients missed their lab check, which was fixed beforehand for equal paths. In 15 nonmagnetic compounds at room temperature, two of them silicides and none an aluminide, the main method's differed from the measured ones by a median 59%, with one sign wrong, and 5 of 14 elements' signs were wrong too. For equal times the compounds' differed by 57%, with no sign wrong. With the phonons' own scattering they differed by 39%, with no sign wrong, in the 14 that gave a value. Most of the measurements are of films or were read off figures, and three doubtful ones were left out. Other studies of three of our worst misses, which we looked for only afterwards, differ from those used by up to tenfold and lie nearer to ours, so these figures may overstate our errors up to twofold."], "members": [{"member": "YTl3 (Pm-3m)", "note": "The mean Hall coefficient's sign depends on the scattering: r²SCAN's for equal paths is the opposite of that for equal times and the phonons' own scattering in r²SCAN, PBEsol and RPBE, and so may be wrong. In r²SCAN its bands' parts of the mean Hall coefficient for equal paths nearly cancel, so unequal scattering could change even its sign.", "r²SCAN": -2.75, "PBEsol": -2.88, "LAK": -2.72, "HSE06": -2.65, "r²SCAN with spin–orbit coupling": -3.75}, {"member": "Y3Tl5 (Cmcm)", "note": "In HSE06 the program warned of a possible lower state, with a gap or unpaired spins, though true metals can get that warning too. None was searched for. For a field along at least one axis, the Hall coefficient's sign depends on the scattering. In r²SCAN its bands' parts of the mean Hall coefficient for equal paths nearly cancel, so unequal scattering could change even its sign.", "r²SCAN": -5.24, "PBEsol": -5.06, "LAK": -5.38, "HSE06": -4.96, "r²SCAN with spin–orbit coupling": -3.28}, {"member": "YTl (Pm-3m)", "note": "In r²SCAN its bands' parts of the mean Hall coefficient for equal paths nearly cancel, so unequal scattering could change even its sign.", "r²SCAN": -8.82, "PBEsol": -10.2, "LAK": -8.76, "HSE06": -6.96, "r²SCAN with spin–orbit coupling": -9.85}, {"member": "Y5Tl3 (P6_3/mcm)"}]}, {"quantity": "the mean weak-field Hall coefficient at 295 K, for the phonons' own scattering, in 1e-10 m³/C", "methods_and_checks": ["Plane-wave PAW DFT, on perfect crystals at zero pressure, some of which may really be disordered, or stable only at another pressure or temperature. The main method is r²SCAN. The linearised Boltzmann equation was solved at 295 K, at each functional's own 0 K lattice and without spin–orbit coupling, with harmonic phonons and their couplings from density-functional perturbation theory. It leaves out thermal expansion, anharmonicity, defects and all other scattering. The mean is a third of the Hall tensor's trace, and is negative for electrons. Our Hall coefficients missed their lab check, which was fixed beforehand for equal paths. In 15 nonmagnetic compounds at room temperature, two of them silicides and none an aluminide, the main method's differed from the measured ones by a median 59%, with one sign wrong, and 5 of 14 elements' signs were wrong too. For equal times the compounds' differed by 57%, with no sign wrong. With the phonons' own scattering they differed by 39%, with no sign wrong, in the 14 that gave a value. Most of the measurements are of films or were read off figures, and three doubtful ones were left out. Other studies of three of our worst misses, which we looked for only afterwards, differ from those used by up to tenfold and lie nearer to ours, so these figures may overstate our errors up to twofold."], "members": [{"member": "YTl3 (Pm-3m)", "r²SCAN": -2.57, "PBEsol": -2.51, "RPBE": -2.66}, {"member": "YTl (Pm-3m)", "r²SCAN": -4.84, "PBEsol": -7.14, "RPBE": -5.26}], "agreement": {"margin": 0.05, "all methods": {"on_each_member's_sign": {"agree": 2, "disagree": 0}, "on_each_pair's_order": {"agree": 1, "disagree": 0}}, "PBEsol against r²SCAN": {"on_each_member's_sign": {"agree": 2, "disagree": 0}, "on_each_pair's_order": {"agree": 1, "disagree": 0}, "mean_difference": -1.12, "mean_absolute_difference_as_percent_of_the_mean_size": 31.8, "mean_absolute_difference_in_changes_between_members_as_percent_of_their_mean_size": 104.0}, "RPBE against r²SCAN": {"on_each_member's_sign": {"agree": 2, "disagree": 0}, "on_each_pair's_order": {"agree": 1, "disagree": 0}, "mean_difference": -0.255, "mean_absolute_difference_as_percent_of_the_mean_size": 6.9, "mean_absolute_difference_in_changes_between_members_as_percent_of_their_mean_size": 14.5}}}, {"quantity": "the transverse magnetoresistance at 295 K, in 10 T and for a path of 10 nm, in %", "methods_and_checks": ["Plane-wave PAW DFT, on perfect crystals at zero pressure, some of which may really be disordered, or stable only at another pressure or temperature. The main method is r²SCAN. Every method takes the main one's 0 K lattice. The transport is semiclassical, and the scattering isn't calculated: all states are assumed to have equal paths. It's a mean over three axes at right angles, and has no lab check."], "members": [{"member": "YTl3 (Pm-3m)", "r²SCAN": 3.5, "PBEsol": 3.4, "LAK": 3.5, "HSE06": 3.4, "r²SCAN with spin–orbit coupling": 2.3}, {"member": "Y3Tl5 (Cmcm)", "note": "In HSE06 the program warned of a possible lower state, with a gap or unpaired spins, though true metals can get that warning too. None was searched for.", "r²SCAN": 4.8, "PBEsol": 4.6, "LAK": 4.9, "HSE06": 4.8, "r²SCAN with spin–orbit coupling": 3.7}, {"member": "YTl (Pm-3m)", "r²SCAN": 0.69, "PBEsol": 0.77, "LAK": 0.68, "HSE06": 0.62, "r²SCAN with spin–orbit coupling": 0.74}, {"member": "Y5Tl3 (P6_3/mcm)"}]}]}